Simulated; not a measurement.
{"series": "Permittivity and gap: rutile TiO₂ with n times 1 Ba for Ti and 2 interstitial H, in the lowest arrangement found, stress-free", "what_changes": "the share", "about": "These values are gathered from the members' own records, and the series may have further members that aren't given here. A pair of members is compared in the methods that have both. The methods disagree on it if two put it in opposite orders, each by more than any stated margin, and it's otherwise too close to tell if one is within that margin. Signs are counted likewise. A percentage is null where the mean size is within the margin. Agreement between methods doesn't show that they're right.", "quantities": [{"quantity": "1000 over the mean static permittivity", "methods_and_checks": [{"for": ["n = 0"], "about": "DFT in VASP at 0 K, in small ordered cells, from structures that the learned potential PET-MAD proposed. Each functional has its own relaxations. A ferroelectric cell's permittivity is that of one frozen domain. So a dopant or strain that makes it more polar can lower it here, and yet raise it at room temperature, by bringing the Curie point nearer. No such permittivity has a check against measurements. Of the checks against measurements that bear on such cells, r²SCAN+rVV10 passed 1 and missed 2, as the members' records say. Undoped rutile TiO₂ is much too soft here. Its permittivity in r²SCAN+rVV10 is about 270 along a and 440 along c, against a measured 90 and 167 at room temperature, and 115 and 251 at 4 K (Samara and Peercy). So it probably turns polar too readily with strain or dopants. In PBEsol even the stress-free crystal distorts, by its vibration at (½, ½, ¼), which the real one doesn't."}, {"for": ["n = 1 in 16 formula units, Ti₁₅BaH₂O₃₂", "n = 1 in 8 formula units, Ti₇BaH₂O₁₆"], "about": "DFT in VASP at 0 K, in small ordered cells, from structures that the learned potential PET-MAD proposed. Each functional has its own relaxations. A ferroelectric cell's permittivity is that of one frozen domain. So a dopant or strain that makes it more polar can lower it here, and yet raise it at room temperature, by bringing the Curie point nearer. No such permittivity has a check against measurements. Of the checks against measurements that bear on such cells, r²SCAN+rVV10 passed 1 and missed 3, as the members' records say. It missed the check of changes with doping and alloying. A doped cell is one arrangement in one shape of cell, either of which can decide the sign of a change. Undoped rutile TiO₂ is much too soft here. Its permittivity in r²SCAN+rVV10 is about 270 along a and 440 along c, against a measured 90 and 167 at room temperature, and 115 and 251 at 4 K (Samara and Peercy). So it probably turns polar too readily with strain or dopants. In PBEsol even the stress-free crystal distorts, by its vibration at (½, ½, ¼), which the real one doesn't."}], "members": [{"member": "n = 0", "note": "Its own record lists a doubt.", "r²SCAN+rVV10": 3.1, "PBEsol": 2.1, "LDA": 4.1}, {"member": "n = 1 in 16 formula units, Ti₁₅BaH₂O₃₂", "note": "By formal charges, its ions' shifts give a polarisation in µC/cm² of 11.4 in r²SCAN+rVV10, 20.7 in PBEsol and 9.1 in the LDA. The rutile cell ends in another form in PBEsol than in r²SCAN+rVV10 and the LDA, so their values are for different structures, in which some distances differ by about 1.3 Å or more, even at one volume. Its own record lists a doubt.", "r²SCAN+rVV10": 9.0, "PBEsol": 10.0, "LDA": 8.3}, {"member": "n = 1 in 8 formula units, Ti₇BaH₂O₁₆", "note": "By formal charges, its ions' shifts give a polarisation in µC/cm² of 5.8 in r²SCAN+rVV10, 5.4 in PBEsol and 5.1 in the LDA. Its own record lists a doubt.", "r²SCAN+rVV10": 29.2, "PBEsol": 27.6, "LDA": 31.5}], "agreement": {"margin": 0.4, "all methods": {"on_each_member's_sign": {"agree": 3, "disagree": 0}, "on_each_pair's_order": {"agree": 3, "disagree": 0}}, "PBEsol against r²SCAN+rVV10": {"on_each_member's_sign": {"agree": 3, "disagree": 0}, "on_each_pair's_order": {"agree": 3, "disagree": 0}, "mean_difference": -0.533, "mean_absolute_difference_as_percent_of_the_mean_size": 8.7, "mean_absolute_difference_in_changes_between_members_as_percent_of_their_mean_size": 10.0}, "LDA against r²SCAN+rVV10": {"on_each_member's_sign": {"agree": 3, "disagree": 0}, "on_each_pair's_order": {"agree": 3, "disagree": 0}, "mean_difference": 0.867, "mean_absolute_difference_as_percent_of_the_mean_size": 9.7, "mean_absolute_difference_in_changes_between_members_as_percent_of_their_mean_size": 11.5}}}, {"quantity": "the permittivity between fields of ±1 MV/cm along the most polarisable axis", "methods_and_checks": [{"for": ["n = 0"], "about": "DFT in VASP at 0 K, in small ordered cells, from structures that the learned potential PET-MAD proposed. Each functional has its own relaxations. Of the checks against measurements that bear on such cells, r²SCAN+rVV10 passed none and missed 1, as the members' records say."}, {"for": ["n = 1 in 16 formula units, Ti₁₅BaH₂O₃₂", "n = 1 in 8 formula units, Ti₇BaH₂O₁₆"], "about": "DFT in VASP at 0 K, in small ordered cells, from structures that the learned potential PET-MAD proposed. Each functional has its own relaxations. Of the checks against measurements that bear on such cells, r²SCAN+rVV10 passed none and missed 1, as the members' records say. A doped cell is one arrangement in one shape of cell, either of which can decide the sign of a change."}], "members": [{"member": "n = 0", "note": "Its own record lists a doubt.", "r²SCAN+rVV10": 304.0, "PBEsol": 415.0, "LDA": 272.0}, {"member": "n = 1 in 16 formula units, Ti₁₅BaH₂O₃₂", "note": "The rutile cell ends in another form in PBEsol than in r²SCAN+rVV10 and the LDA, so their values are for different structures, in which some distances differ by about 1.3 Å or more, even at one volume. Its own record lists a doubt.", "r²SCAN+rVV10": 139.0, "PBEsol": 110.0, "LDA": 143.0}, {"member": "n = 1 in 8 formula units, Ti₇BaH₂O₁₆", "note": "Its own record lists a doubt.", "r²SCAN+rVV10": 36.7, "PBEsol": 38.5, "LDA": 34.1}], "agreement": {"margin": 8.2, "all methods": {"on_each_member's_sign": {"agree": 3, "disagree": 0}, "on_each_pair's_order": {"agree": 3, "disagree": 0}}, "PBEsol against r²SCAN+rVV10": {"on_each_member's_sign": {"agree": 3, "disagree": 0}, "on_each_pair's_order": {"agree": 3, "disagree": 0}, "mean_difference": 27.9, "mean_absolute_difference_as_percent_of_the_mean_size": 29.6, "mean_absolute_difference_in_changes_between_members_as_percent_of_their_mean_size": 52.4}, "LDA against r²SCAN+rVV10": {"on_each_member's_sign": {"agree": 3, "disagree": 0}, "on_each_pair's_order": {"agree": 3, "disagree": 0}, "mean_difference": -10.2, "mean_absolute_difference_as_percent_of_the_mean_size": 8.0, "mean_absolute_difference_in_changes_between_members_as_percent_of_their_mean_size": 13.5}}}, {"quantity": "the gap, in eV", "methods_and_checks": [{"for": ["n = 0"], "about": "DFT in VASP at 0 K, in small ordered cells, from structures that the learned potential PET-MAD proposed. Each functional has its own relaxations, but for the hybrids and any G₀W₀, which are on the r²SCAN+rVV10 structures. Of the checks against measurements that bear on such cells, HSE06 passed 1 and missed none, as the members' records say."}, {"for": ["n = 1 in 16 formula units, Ti₁₅BaH₂O₃₂", "n = 1 in 8 formula units, Ti₇BaH₂O₁₆"], "about": "DFT in VASP at 0 K, in small ordered cells, from structures that the learned potential PET-MAD proposed. Each functional has its own relaxations, but for the hybrids and any G₀W₀, which are on the r²SCAN+rVV10 structures. Of the checks against measurements that bear on such cells, HSE06 passed 1 and missed none, as the members' records say. A doped cell is one arrangement in one shape of cell, either of which can decide the sign of a change."}], "members": [{"member": "n = 0", "note": "Its own record lists a doubt.", "r²SCAN+rVV10": 2.21, "PBEsol": 1.87, "LDA": 1.84, "HSE06": 3.4, "dielectric-dependent hybrid": 3.0, "G₀W₀": 3.56}, {"member": "n = 1 in 16 formula units, Ti₁₅BaH₂O₃₂", "note": "The rutile cell ends in another form in PBEsol than in r²SCAN+rVV10 and the LDA, so their values are for different structures, in which some distances differ by about 1.3 Å or more, even at one volume. Its own record lists a doubt.", "r²SCAN+rVV10": 2.45, "PBEsol": 2.2, "LDA": 2.02, "HSE06": 3.59, "dielectric-dependent hybrid": 3.35}, {"member": "n = 1 in 8 formula units, Ti₇BaH₂O₁₆", "note": "Its own record lists a doubt.", "r²SCAN+rVV10": 3.0, "PBEsol": 2.61, "LDA": 2.63, "HSE06": 4.21, "dielectric-dependent hybrid": 4.26}], "agreement": {"margin": 0.02, "all methods": {"on_each_member's_sign": {"agree": 3, "disagree": 0}, "on_each_pair's_order": {"agree": 3, "disagree": 0}}, "PBEsol against r²SCAN+rVV10": {"on_each_member's_sign": {"agree": 3, "disagree": 0}, "on_each_pair's_order": {"agree": 3, "disagree": 0}, "mean_difference": -0.327, "mean_absolute_difference_as_percent_of_the_mean_size": 12.8, "mean_absolute_difference_in_changes_between_members_as_percent_of_their_mean_size": 17.7}, "LDA against r²SCAN+rVV10": {"on_each_member's_sign": {"agree": 3, "disagree": 0}, "on_each_pair's_order": {"agree": 3, "disagree": 0}, "mean_difference": -0.39, "mean_absolute_difference_as_percent_of_the_mean_size": 15.3, "mean_absolute_difference_in_changes_between_members_as_percent_of_their_mean_size": 7.6}, "HSE06 against r²SCAN+rVV10": {"on_each_member's_sign": {"agree": 3, "disagree": 0}, "on_each_pair's_order": {"agree": 3, "disagree": 0}, "mean_difference": 1.18, "mean_absolute_difference_as_percent_of_the_mean_size": 46.2, "mean_absolute_difference_in_changes_between_members_as_percent_of_their_mean_size": 8.9}, "dielectric-dependent hybrid against r²SCAN+rVV10": {"on_each_member's_sign": {"agree": 3, "disagree": 0}, "on_each_pair's_order": {"agree": 3, "disagree": 0}, "mean_difference": 0.983, "mean_absolute_difference_as_percent_of_the_mean_size": 38.5, "mean_absolute_difference_in_changes_between_members_as_percent_of_their_mean_size": 59.5}}}]}